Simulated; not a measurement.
{"formula": "Rb3SbSe4", "space_group": "Pnma", "property": "effective masses", "method": {"name": "r²SCAN+rVV10 without spin–orbit coupling or phonons, as the bare bands' conductivity masses, averaged over each edge's carriers at 300 K", "program": "The DFT code and BoltzTraP2 26.3.1", "known_error": "We have no test on bands as narrow as its holes', whose masses depend strongly on the functional, and whose real carriers often hop as small polarons, while in our tests the electrons' masses of 12 semiconductors were 8% off HSE06's."}, "notes": ["A carrier's mass is the harmonic mean over directions.", "The distance to the next band is the least at one k-point, among the states within 0.1 eV of the edge.", "The remaining notes are on the crystal's structure and ground state.", "The gap in r²SCAN+rVV10 is typically 20 to 30% too narrow, by our tests."], "values": {"electron_mass_mₑ": 0.57, "electron_masses_by_direction_mₑ": {"along b": 0.37, "along a": 0.72, "along c": 0.82}, "electron_density_of_states_mass_mₑ": 0.54, "effective_density_of_conduction_states_at_300_K_per_cm3": 9.9e+18, "conduction_bottom_at": "Γ", "distance_to_the_next_conduction_band_eV": 0.3, "hole_mass_mₑ": 4.0, "hole_masses_by_direction_mₑ": {"along b": 2.5, "along a": 5.7, "along c": 6.0}, "hole_density_of_states_mass_mₑ": 4.1, "effective_density_of_valence_states_at_300_K_per_cm3": 2.1e+20, "valence_top_at": "Γ", "distance_to_the_next_valence_band_eV": 0.0}, "structure": {"cell": {"a": 9.85, "b": 11.433, "c": 10.134}, "sites": [["Rb", "4c", 0.1382, 0.25, 0.0884], ["Rb", "8d", 0.0587, 0.5441, 0.3028], ["Sb", "4c", 0.2213, 0.25, 0.5221], ["Se", "4c", -0.0046, 0.25, 0.4099], ["Se", "4c", 0.1847, 0.25, 0.764], ["Se", "8d", 0.1521, 0.5698, 0.9639]], "relaxed_in": "r²SCAN+rVV10", "starting_structure": "a calculated one from the Materials Project"}, "ground_state": {"method": "r²SCAN+rVV10", "program": "dft", "energy_above_hull_meV_per_atom": 0, "magnetic_order": "none"}, "run_times": {"this_property": ["r²SCAN+rVV10 single point with band energies, 6 runs (32 atoms, 8 k-points): from 20 s (bands at 16 k-points) to 3.4 min (bands at 320 k-points) on 16 vCPUs (AMD EPYC), summing to 9.6 min.", "BoltzTraP2, band interpolation and Boltzmann transport (32 atoms, 15 bands, 291 irreducible k-points): 7 s on 4 vCPUs (AMD EPYC).", "Together these used 2.6 vCPU-hours."]}}